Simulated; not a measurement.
{"formula": "La5As4Se", "space_group": "C2/m", "property": "electric field gradients and quadrupole couplings", "method": {"name": "r²SCAN+rVV10", "program": "dft", "known_error": "In our tests on 74 crystals, 83 quadrupole couplings of various elements lay typically 10% from the measured ones, and within 25% four times in five, though small ones can be far off."}, "notes": ["The gradients are for atoms at rest. Vzz is the tensor's principal value of largest size. A coupling is the size of eQVzz/h, for the isotope's tabulated quadrupole moment Q (Stone, IAEA, INDC(NDS)-0833, 2021). A site's number counts its element's sites in the structure's order.", "At La1, La2, La3 and Se, a coarser mesh of k-points may change the gradient by up to a quarter, or by 0.04 × 10²¹ V/m² where it is small."], "caution": "Some of these results are doubtful; see the notes after them.", "values": {"sites": {"La1": {"Vzz_1e21_V_per_m2": 0.64, "asymmetry": 0.16, "isotope": "139La", "quadrupole_coupling_size_MHz": 3.21, "highest_NQR_line_MHz": 0.686}, "La2": {"Vzz_1e21_V_per_m2": 4.06, "asymmetry": 0.03, "isotope": "139La", "quadrupole_coupling_size_MHz": 20.2, "highest_NQR_line_MHz": 4.33}, "La3": {"Vzz_1e21_V_per_m2": -4.67, "asymmetry": 0.16, "isotope": "139La", "quadrupole_coupling_size_MHz": 23.3, "highest_NQR_line_MHz": 4.97}, "As1": {"Vzz_1e21_V_per_m2": 0.73, "asymmetry": 0.43, "Vzz_axis": "at 70° to its shortest bond (to La)", "isotope": "75As", "quadrupole_coupling_size_MHz": 5.52, "highest_NQR_line_MHz": 2.85}, "As2": {"Vzz_1e21_V_per_m2": -0.6, "asymmetry": 0.93, "Vzz_axis": "at 23° to its shortest bond (to La)", "isotope": "75As", "quadrupole_coupling_size_MHz": 4.48, "highest_NQR_line_MHz": 2.54}, "Se": {"Vzz_1e21_V_per_m2": 1.08, "asymmetry": 0.48}}}, "structure": {"cell": {"a": 14.439, "b": 4.354, "c": 10.659, "beta": 119.51}, "sites": [["La", "2a", 0, 0, 0], ["La", "4i", 0.2023, 0, 0.8042], ["La", "4i", 0.3976, 0, 0.6033], ["As", "4i", 0.2012, 0, 0.3016], ["As", "4i", 0.4008, 0, 0.1025], ["Se", "2c", 0, 0, 0.5]], "relaxed_in": "r²SCAN+rVV10", "starting_structure": "a guess, made by putting other elements into another crystal's structure, and relaxing or resizing it with learned potentials"}, "ground_state": {"method": "r²SCAN+rVV10", "program": "dft", "energy_above_hull_meV_per_atom": 1, "magnetic_order": "none"}, "notes_on_the_results": {"notes": ["By Löwdin's projections, As1's p orbital along the axis of Vzz holds 1.32 electrons, and the two across it 1.32 each on average; As2's p orbital along the axis of Vzz holds 1.32 electrons, and the two across it 1.32 each on average. These counts move charge from anions to cations, so they compare only between sites with like neighbours, and to about 0.03 electron. In our tests an imbalance of under 0.2 electron followed the gradient poorly.", "Where the asymmetry is near 1, Vzz's sign and axis say little."]}, "run_times": {"this_property": ["r²SCAN+rVV10 single point with electric field gradients, 2 runs (10 atoms): 34 s (735 k-points) and 45 s (1,440 k-points) on 16 vCPUs (AMD EPYC).", "r²SCAN+rVV10 single point (10 atoms, 300 k-points): 22 s on 16 vCPUs (AMD EPYC).", "Together these used 27 vCPU-minutes."]}}